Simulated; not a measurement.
{"formula": "Ba2Pt6GeSi", "space_group": "C2/m", "property": "plasma frequency and Fermi velocity", "method": {"name": "r²SCAN", "program": "The DFT code and BoltzTraP2 26.3.1", "known_error": "In our tests on 28 metals, its plasma frequencies missed the measured ones by 13% in the median and were mostly too high, most of all in the magnets Fe and FeSn, at 1.7 and 2.6 times the measured."}, "notes": ["BoltzTraP2 interpolated the bands from 746 irreducible k-points. The sums over the Fermi surface are at 300 K, without spin–orbit coupling. The plasma frequency is Drude's, unscreened. All electrons are taken to have one mean free path λ, which isn't calculated. Correlations that make electrons heavier are left out."], "structure": {"cell": {"a": 12.199, "b": 5.698, "c": 7.97, "beta": 129.52}, "sites": [["Ba", "4i", 0.2544, 0, 0.8236], ["Pt", "4i", 0.2517, 0, 0.3551], ["Pt", "8j", 0.039, 0.2486, 0.2968], ["Ge", "2a", 0, 0, 0], ["Si", "2d", 0, 0.5, 0.5]], "relaxed_in": "r²SCAN", "starting_structure": "a calculated one from the Alexandria database"}, "values": {"plasma_frequency_eV": 3.38, "rms_fermi_velocity_1e5_m_per_s": 6.06, "resistivity_times_mean_free_path_1e-16_ohm_m2": 27.7, "lowest_plasma_frequency_eV": 2.92, "highest_plasma_frequency_eV": 3.69, "resistivity_times_mean_free_path_along_best_axis_1e-16_ohm_m2": 23.9, "resistivity_times_mean_free_path_along_worst_axis_1e-16_ohm_m2": 37.6}, "ground_state": {"method": "r²SCAN", "program": "dft", "energy_above_hull_meV_per_atom": 25, "magnetic_order": "none"}, "notes_on_the_results": {"notes": ["The plasma frequency is 3.69 eV along b, 3.49 at 2° from the normal to the bc plane and 2.92 at 2° from c, with a root mean square of 3.38. On their own k-mesh, these sums have 0.25 states per eV and atom at the Fermi level.", "The resistivity times λ is 23.9 × 10⁻¹⁶ Ω m² along b, 25.0 at 2° from the normal to the bc plane and 37.6 at 2° from c, with a harmonic mean of 27.7."]}, "run_times": {"this_property": ["r²SCAN single point with band energies, 5 runs (10 atoms, 240 k-points): from 17 s (bands at 106 k-points) to 33 s (bands at 746 k-points) on 16 vCPUs (AMD EPYC), summing to 2.1 min.", "BoltzTraP2, band interpolation and Boltzmann transport, 3 runs (10 atoms): from 4 s (3 bands, 106 irreducible k-points) to 4 s (3 bands, 746 irreducible k-points) on 4 vCPUs (Intel Xeon), summing to 12 s.", "Together these used 35 vCPU-minutes."]}}